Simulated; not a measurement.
{"material": "amorphous SiO₂/largely crystalline HfO₂ with an oxide layer of 50% Sm and 50% Ti", "family": "dipole layers between amorphous silica and largely crystalline hafnia", "design": {"dopant": "Ti", "codopant": "Sm", "share": 50}, "added_cations_1e14_per_cm2": {"Sm": 3.63, "Ti": 3.63}, "method": "Learned potentials made this structure. NEP89 quenched the two films, and PET-MAD relaxed them, and then, with every mass set to 25 u, melted the middle of the stack at 5000 K, held it at 3200 K for 4.5 ps, cooled it to 1400 K in 9 ps and then to 100 K, and relaxed it. r²SCAN in our DFT code at 500 eV (PAW, Γ point, dipole correction) then relaxed it for up to 12 steps, towards 0.12 eV/Å. Atoms tagged 0 stayed where the potentials put them, and those tagged 2 moved as one body. The undoped stacks' and crystalline oxides' values were calculated beforehand in our DFT code, with the same PAW files. A threshold shift is the vacuum step of a blank, which is the same stack with a layer of HfO₂, less this stack's. The learned potential is poor for open 4f shells, so it melted Y in place of Sm, and only the DFT relaxation tells the two apart. There Sm is trivalent, with its 4f electrons held in the core, so their levels are left out of the gap.", "check_against_measurements": "This method missed its check: for six elements, differences between mean shifts were 0.32 V off, where 0.25 was allowed and predicting no change gives 0.44. That supports a large change's direction, and not its size. The other quantities are unchecked. No measured shift was compared for Sm. Measured with Ti alone, in other stacks: about +0.25 V for 1 nm of its oxide (Maeng et al., Applied Physics Letters 96, 082905, 2010).", "limits": "There is no silicon channel, gate metal or fixed charge, and the layer was put at the interface by hand. The potentials have no explicit long-range electrostatics. PET-MAD's energies favour large dipoles more than r²SCAN's do, so it probably exaggerates differences between layers. The slab's free faces can set its gap. The melt's height is fixed by an assumed volume for each oxide, which the added thickness mostly repeats.", "note": "This is one small glass. Its step scatters from glass to glass by 0.6 to 1.2 V, depending on the layer, so only the mean of many is a prediction. A state's shares are as our DFT code divides it among the atoms, and another division would give other shares.", "caution": "Some of these results are doubtful; see the notes after them.", "zero_of_the_shifts": "The blank only adds HfO₂ to HfO₂, which should shift nothing, yet its vacuum step lies 0.26 ± 0.05 V from that of the stack with no layer, for an unknown cause. So the zero of these shifts is unsure by about that much, and those from the blank were mostly more negative than the measured ones. This layer's mean shift is negative from the blank and positive from the stack with no layer, so the calculation doesn't show which way it moves a threshold.", "threshold_shift_of_all_cells_V": {"mean": -0.202, "standard_error": 0.065, "cells": 126, "mean_from_the_stack_with_no_layer": 0.062}, "r2SCAN": {"vacuum_step_hafnia_less_silica_eV": -0.544, "slab_gap_eV": 2.837, "highest_filled_state_shares": {"O": 0.95, "Si": 0.0, "Hf": 0.05, "Sm": 0.0, "Ti": 0.0}, "lowest_empty_state_shares": {"O": 0.2, "Si": 0.01, "Hf": 0.0, "Sm": 0.01, "Ti": 0.77}, "threshold_shift_V": -1.285, "largest_force_left_eV_per_angstrom": 0.197, "dopants": {"Sm": {"effective_coordination_number": 4.85, "oxygen_bond_angstrom": 2.296, "share_of_its_oxygens_on_Si": 0.74, "share_of_its_oxygens_on_Hf": 0.26}, "Ti": {"effective_coordination_number": 4.23, "oxygen_bond_angstrom": 1.865, "share_of_its_oxygens_on_Si": 0.53, "share_of_its_oxygens_on_Hf": 0.35}}, "Si_O_Si_bridges": 38, "oxygens_on_one_Si": 20, "O_O_bonds": 0}, "structure_from_the_learned_potentials": {"cell_angstrom": [10.5, 10.5, 29.0], "elements": "O O Si O O Si O O O O Si Si O Si O O Si Si Si O Si O O O Si Si O O O O Si Si O O O O Si O O O O O Si O Si Si O Si O O O O Si O O O O O O O O Si O Si Si Si O O Si O O O O O Hf O O O O O O Hf Hf Hf Hf O Hf Hf O O O O O O O Hf O Hf O O O O O O Hf O Hf Hf O O Hf O Hf O O O O O Hf Hf Hf O O Hf O O O Hf O O O Hf Hf O O Hf O O O O Hf Hf O O Sm Sm O O O O Sm O Ti O O O O O Ti O O Sm O O Ti Ti", "tags": "1001110011011110011100101001010001101000000101000011000101100111111101012112212121111221111122222121122112221122212211111111222211122122121122221111111111111111111111", "positions_angstrom": [[2.016, 1.826, 14.475], [4.109, 6.675, 7.31], [1.584, 4.051, 7.833], [5.264, 9.065, 12.947], [7.089, 7.136, 12.866], [8.981, 8.777, 10.71], [2.352, 7.379, 5.557], [8.678, 5.124, 7.45], [3.042, 2.128, 9.845], [5.84, 3.01, 9.906], [1.629, 8.667, 6.277], [3.624, 5.288, 15.899], [8.827, 9.196, 12.278], [1.499, 8.814, 9.485], [9.481, 2.196, 15.755], [1.655, 8.47, 7.904], [7.398, 9.168, 8.366], [10.209, 5.775, 13.244], [5.62, 1.734, 10.914], [1.906, 3.381, 11.883], [3.836, 0.393, 6.135], [2.869, 3.189, 7.365], [1.684, 8.666, 12.776], [0.127, 3.354, 7.669], [2.014, 7.312, 11.954], [7.943, 5.652, 6.086], [7.91, 9.407, 5.266], [10.463, 9.014, 10.051], [6.96, 10.434, 7.446], [3.316, 6.542, 12.443], [5.672, 6.67, 7.73], [6.789, 10.482, 5.825], [5.194, 10.15, 5.585], [2.14, 7.617, 10.346], [3.284, 9.977, 15.57], [5.534, 3.272, 6.492], [7.715, 6.268, 11.672], [0.074, 8.82, 5.79], [6.182, 8.06, 8.426], [6.534, 6.389, 6.399], [7.602, 4.289, 5.214], [2.514, 9.981, 5.883], [3.943, 3.288, 6.136], [4.997, 0.47, 10.07], [9.007, 8.393, 5.992], [10.13, 0.934, 16.518], [3.984, 0.674, 7.74], [2.973, 6.073, 6.304], [8.116, 2.613, 7.117], [3.692, 1.853, 5.381], [8.923, 3.504, 9.565], [1.629, 4.233, 9.478], [9.042, 3.619, 7.965], [3.614, 4.779, 5.482], [7.008, 1.477, 5.181], [3.999, 4.598, 10.515], [8.846, 6.849, 5.439], [0.066, 4.227, 13.686], [5.641, 4.064, 19.088], [8.65, 8.45, 7.59], [5.913, 5.393, 8.698], [3.582, 0.697, 9.299], [7.109, 1.46, 11.437], [7.683, 1.681, 12.949], [2.743, 3.578, 10.477], [5.566, 4.585, 10.052], [6.475, 5.321, 11.2], [4.62, 1.928, 12.177], [7.038, 2.917, 5.951], [7.902, 9.61, 9.82], [1.665, 5.462, 7.055], [0.315, 10.347, 15.567], [0.522, 5.97, 23.813], [5.0, 4.8, 15.088], [0.22, 5.064, 18.745], [8.162, 7.711, 21.804], [5.441, 0.716, 21.999], [0.745, 6.228, 12.07], [8.206, 2.459, 23.758], [1.693, 10.046, 19.453], [0.516, 2.47, 23.818], [1.496, 1.536, 19.284], [2.345, 8.215, 19.732], [8.781, 3.93, 16.412], [5.483, 7.79, 19.329], [0.514, 9.473, 23.819], [6.914, 4.21, 23.386], [8.614, 7.726, 19.632], [8.912, 7.373, 17.731], [8.684, 4.065, 18.45], [4.151, 6.173, 20.149], [7.863, 5.487, 15.566], [8.162, 4.208, 21.8], [8.206, 9.456, 23.764], [5.441, 4.216, 21.996], [1.664, 7.721, 23.39], [0.191, 0.718, 22.002], [8.468, 0.522, 19.491], [2.912, 7.727, 21.803], [0.032, 4.817, 16.853], [3.358, 1.366, 17.904], [8.162, 0.708, 21.806], [5.441, 7.719, 21.998], [7.08, 9.077, 19.513], [3.7, 4.322, 19.363], [0.189, 7.72, 22.003], [4.326, 2.466, 22.285], [6.912, 7.711, 23.389], [1.152, 6.786, 19.148], [5.258, 10.003, 17.653], [1.662, 0.72, 23.393], [8.211, 5.955, 23.759], [9.577, 2.465, 22.287], [3.883, 2.348, 20.126], [5.765, 2.464, 23.813], [2.957, 9.472, 23.763], [6.032, 7.348, 17.443], [10.008, 1.862, 19.907], [7.347, 4.503, 19.82], [7.71, 7.316, 16.179], [4.527, 8.551, 16.517], [6.724, 1.469, 19.428], [6.005, 8.184, 15.099], [4.932, 0.702, 19.193], [2.913, 4.219, 21.8], [2.962, 5.971, 23.754], [2.96, 2.474, 23.761], [9.579, 5.965, 22.286], [1.626, 3.694, 19.25], [8.473, 7.203, 10.587], [9.378, 5.843, 20.196], [9.575, 9.468, 22.29], [6.911, 0.711, 23.39], [4.356, 9.42, 20.187], [5.769, 5.964, 23.81], [4.329, 5.967, 22.281], [6.908, 6.418, 19.823], [0.191, 4.215, 22.002], [9.558, 9.408, 20.2], [3.598, 7.937, 18.226], [1.667, 4.218, 23.388], [4.325, 9.468, 22.288], [5.764, 9.464, 23.816], [2.912, 0.725, 21.806], [9.967, 3.412, 11.373], [10.391, 9.018, 13.988], [7.038, 0.397, 13.76], [10.047, 6.882, 14.332], [2.509, 4.57, 14.926], [1.004, 1.515, 17.313], [4.982, 6.762, 13.609], [4.441, 1.805, 15.311], [1.748, 3.448, 13.812], [2.403, 10.16, 9.697], [6.845, 3.043, 16.54], [9.101, 0.369, 17.64], [9.248, 1.899, 12.67], [8.885, 5.282, 12.288], [5.829, 3.086, 15.174], [8.346, 8.794, 14.928], [6.985, 2.939, 13.743], [4.198, 0.323, 13.51], [3.637, 6.875, 15.554], [3.485, 4.825, 17.418], [7.09, 9.054, 13.564], [2.791, 1.111, 16.175]]}, "structure_after_r2SCAN": {"cell_angstrom": [10.5, 10.5, 29.0], "elements": "O O Si O O Si O O O O Si Si O Si O O Si Si Si O Si O O O Si Si O O O O Si Si O O O O Si O O O O O Si O Si Si O Si O O O O Si O O O O O O O O Si O Si Si Si O O Si O O O O O Hf O O O O O O Hf Hf Hf Hf O Hf Hf O O O O O O O Hf O Hf O O O O O O Hf O Hf Hf O O Hf O Hf O O O O O Hf Hf Hf O O Hf O O O Hf O O O Hf Hf O O Hf O O O O Hf Hf O O Sm Sm O O O O Sm O Ti O O O O O Ti O O Sm O O Ti Ti", "tags": "1001110011011110011100101001010001101000000101000011000101100111111101012112212121111221111122222121122112221122212211111111222211122122121122221111111111111111111111", "positions_angstrom": [[2.639, 1.74, 14.464], [4.109, 6.675, 7.31], [1.584, 4.051, 7.833], [5.63, 9.011, 13.002], [7.56, 7.152, 12.762], [9.127, 8.8, 10.601], [2.352, 7.379, 5.557], [8.678, 5.124, 7.45], [3.206, 2.14, 9.851], [6.051, 3.006, 9.955], [1.629, 8.667, 6.277], [4.246, 5.121, 15.816], [9.045, 9.212, 12.156], [1.623, 8.855, 9.465], [10.45, 2.157, 15.52], [1.655, 8.47, 7.904], [7.398, 9.168, 8.366], [10.503, 5.831, 13.292], [5.851, 1.681, 10.92], [2.174, 3.383, 11.939], [3.836, 0.393, 6.135], [2.869, 3.189, 7.365], [2.377, 8.983, 12.605], [0.127, 3.354, 7.669], [2.438, 7.499, 11.909], [7.943, 5.652, 6.086], [7.91, 9.407, 5.266], [10.608, 9.121, 10.007], [6.96, 10.434, 7.446], [3.692, 6.645, 12.295], [5.672, 6.67, 7.73], [6.789, 10.482, 5.825], [5.194, 10.15, 5.585], [2.275, 7.643, 10.294], [3.967, 9.892, 15.544], [5.534, 3.272, 6.492], [8.065, 6.271, 11.54], [0.074, 8.82, 5.79], [6.182, 8.06, 8.426], [6.534, 6.389, 6.399], [7.602, 4.289, 5.214], [2.514, 9.981, 5.883], [3.943, 3.288, 6.136], [5.156, 0.462, 10.029], [9.007, 8.393, 5.992], [10.917, 0.827, 16.324], [3.984, 0.674, 7.74], [2.973, 6.073, 6.304], [8.116, 2.613, 7.117], [3.692, 1.853, 5.381], [8.94, 3.551, 9.56], [1.729, 4.178, 9.507], [9.042, 3.619, 7.965], [3.614, 4.779, 5.482], [7.008, 1.477, 5.181], [4.186, 4.591, 10.543], [8.846, 6.849, 5.439], [0.428, 4.316, 13.676], [6.485, 3.983, 18.762], [8.65, 8.45, 7.59], [5.913, 5.393, 8.698], [3.721, 0.708, 9.315], [7.358, 1.298, 11.316], [8.066, 1.572, 12.761], [2.93, 3.581, 10.502], [5.756, 4.576, 10.075], [6.742, 5.359, 11.157], [4.889, 1.85, 12.19], [7.038, 2.917, 5.951], [7.971, 9.597, 9.79], [1.665, 5.462, 7.055], [0.912, 10.169, 15.353], [1.482, 5.782, 23.627], [5.63, 4.646, 15.032], [1.11, 4.764, 18.629], [9.122, 7.523, 21.618], [6.402, 0.528, 21.814], [1.044, 6.713, 12.378], [9.166, 2.271, 23.573], [2.522, 9.775, 19.339], [1.476, 2.282, 23.632], [2.211, 1.248, 19.158], [3.202, 7.958, 19.608], [9.546, 3.791, 16.286], [6.361, 7.58, 19.19], [1.475, 9.284, 23.634], [7.874, 4.022, 23.2], [9.487, 7.534, 19.426], [9.684, 7.289, 17.501], [9.5, 3.859, 18.311], [5.061, 5.965, 19.986], [8.488, 5.263, 15.529], [9.122, 4.02, 21.615], [9.166, 9.268, 23.579], [6.401, 4.027, 21.81], [2.624, 7.533, 23.204], [1.152, 0.53, 21.816], [9.268, 0.311, 19.342], [3.872, 7.539, 21.618], [0.852, 4.622, 16.731], [4.116, 1.214, 17.976], [9.122, 0.519, 21.62], [6.401, 7.531, 21.812], [7.947, 8.923, 19.366], [4.558, 4.104, 19.24], [1.149, 7.532, 21.818], [5.286, 2.278, 22.099], [7.872, 7.523, 23.203], [2.13, 6.436, 19.007], [6.042, 9.942, 17.457], [2.622, 0.532, 23.208], [9.171, 5.767, 23.573], [10.537, 2.277, 22.102], [5.017, 2.25, 20.029], [6.725, 2.276, 23.627], [3.918, 9.284, 23.578], [6.846, 7.267, 17.306], [10.794, 1.699, 19.785], [8.14, 4.274, 19.655], [8.474, 7.179, 15.958], [5.265, 8.45, 16.417], [7.595, 1.358, 19.305], [6.614, 7.936, 14.972], [5.812, 0.531, 19.093], [3.873, 4.03, 21.614], [3.923, 5.782, 23.568], [3.92, 2.286, 23.576], [10.539, 5.776, 22.101], [2.49, 3.361, 19.171], [8.733, 7.204, 10.401], [10.317, 5.687, 20.002], [10.535, 9.279, 22.105], [7.871, 0.522, 23.205], [5.257, 9.229, 20.024], [6.729, 5.776, 23.624], [5.29, 5.779, 22.096], [7.812, 6.215, 19.663], [1.151, 4.027, 21.816], [10.446, 9.208, 20.0], [4.46, 7.758, 18.12], [2.627, 4.03, 23.202], [5.285, 9.28, 22.103], [6.724, 9.276, 23.631], [3.872, 0.536, 21.621], [10.271, 3.386, 11.274], [10.761, 8.981, 13.742], [7.517, 0.415, 13.751], [10.168, 6.858, 14.445], [3.115, 4.48, 14.758], [1.809, 1.268, 17.163], [5.472, 6.572, 13.478], [5.101, 1.807, 15.328], [2.086, 3.331, 13.919], [2.539, 10.177, 9.71], [7.703, 2.751, 16.25], [9.868, 0.369, 17.469], [9.644, 1.694, 12.438], [9.317, 5.372, 12.149], [6.536, 2.962, 15.013], [8.791, 8.913, 14.856], [7.496, 2.959, 13.418], [4.065, 0.021, 13.238], [4.25, 6.721, 15.524], [4.097, 4.576, 17.3], [7.461, 9.076, 13.558], [3.68, 1.069, 16.197]]}, "notes_on_the_results": {"known_limit": "Where our DFT code holds a lanthanide's 4f shell in the core, it uses pslibrary's PAW files with an added f projector. That projector was set by agreement with VASP, so a repeat in VASP isn't wholly independent. "}, "run_times": ["melt and quench of 2 cells with the learned potential PET-MAD, 64 runs (166 atoms): 2,433 to 7,972 s each on 4 vCPUs (AMD EPYC, Intel Xeon).", "r²SCAN relaxation in our DFT code, 128 runs (166 atoms): 126 to 1,040 s each on 16 vCPUs (AMD EPYC, Intel Xeon).", "HSE06 single point in our DFT code, 4 runs (166 atoms): 474 to 921 s each on 16 vCPUs (AMD EPYC)."]}